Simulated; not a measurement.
{"formula": "ScZn2Sn2", "space_group": "Cmcm", "property": "orbital make-up of the electronic states", "method": {"name": "r²SCAN, with Löwdin's projections of the states", "program": "our DFT code", "known_error": "In our tests on 61 crystals, our DFT code and VASP agreed within 0.05 eV on a centre and 1 point on a share nine times in ten, but another choice of orbitals often changes a share by 10 to 60% of itself, and typically moves a centre by 0.1 eV, or by 0.3 for an early metal's d and 0.7 for a metal's p."}, "notes": ["Our DFT code projects the states on free atoms' orbitals, made orthogonal by Löwdin's method, and our own script averages over energy, so counts and shares are approximate.", "A shell's centre is the mean energy of the middle 80% of its filled states, over all its element's atoms, and its marks are the means around their 10% and 90% points. Its count includes its share of the bonds, so a formally empty shell has one too.", "In our tests against measurement (in arXiv:1505.05245 and arXiv:2007.11150), r²SCAN put the d states of Zn and Cd 1.6 to 3.2 eV too high.", "Energies are from the Fermi level, and states are counted down to −17 eV. A shell may have gaps between its marks, so its centre is a mean and needn't be a level. Weight in a distant band can pull a mark far out, and the centre too.", "Densities of states are of both spins, and are converged to about 5%, except beside narrow peaks and in dips. Those at the Fermi level are averaged over about 0.1 eV, so beside a steep edge they take in its tail.", "The rest of the states lies in shells that aren't named, such as most elements' outer s, or in no orbital, as between the atoms. Most metals' empty p shells aren't projected on, so their neighbours' counts and shares take in part of that weight.", "The d shell of Sc is wide enough to take in part of the neighbours' states, so its weight in the filled states and at the Fermi level can be too high.", "These states are calculated without spin–orbit coupling, which would split Sn 5p.", "The remaining notes are on the crystal's structure and ground state.", "r²SCAN puts grey tin, the reference for Sn, about 0.1 eV per atom too far below white tin, the metal (against the real difference in Mehl et al., arXiv:2010.07168). So a metal's formation energy can be about 0.1 eV too high for each Sn atom, as our fit to measured intermetallics also finds, with a wide scatter. That changes its energy above the hull only where elemental Sn is a competing phase."], "values": {"filled_shells": {"Sc 3d": {"electrons_per_atom": 2.1, "centre_eV": -1.96, "lower_mark_eV": -6.1, "upper_mark_eV": -0.4}, "Zn 3d": {"electrons_per_atom": 10.0, "centre_eV": -7.99, "lower_mark_eV": -8.5, "upper_mark_eV": -7.5}, "Sn 5s": {"electrons_per_atom": 1.5, "centre_eV": -7.57, "lower_mark_eV": -10.3, "upper_mark_eV": -3.0}, "Sn 5p": {"electrons_per_atom": 3.0, "centre_eV": -3.34, "lower_mark_eV": -7.8, "upper_mark_eV": -0.9}}, "states_at_the_fermi_level_per_eV_per_atom": 0.26, "mean_states_per_eV_per_atom_in_ranges_from_the_fermi_level": {"−1.5 to 0 eV": 0.38, "−0.3 to 0 eV": 0.28, "0 to 0.3 eV": 0.27, "0 to 1.5 eV": 0.47}, "shares_at_the_fermi_level_percent": {"Sc 3d": 38, "Sn 5p": 31, "Sn 5s": 5, "Zn 3d": 1, "the rest": 24}, "states_at_the_fermi_level_per_eV_per_atom_of_its_element": {"Sc 3d": 0.49, "Zn 3d": 0.004, "Sn 5s": 0.035, "Sn 5p": 0.2}}, "structure": {"cell": {"a": 4.212, "b": 22.106, "c": 4.224}, "sites": [["Sc", "4c", 0, 0.1426, 0.25], ["Zn", "4c", 0, 0.5383, 0.25], ["Zn", "4c", 0, 0.9656, 0.25], ["Sn", "4c", 0, 0.379, 0.25], ["Sn", "4c", 0, 0.7499, 0.25]], "relaxed_in": "r²SCAN", "starting_structure": "a calculated one from the Alexandria database"}, "ground_state": {"method": "r²SCAN", "program": "our DFT code", "energy_above_hull_meV_per_atom": 39, "magnetic_order": "none"}, "notes_on_the_results": {"notes": ["Within 1.5 eV of the Fermi level the density of states, per eV and atom and averaged over about 0.1 eV, is highest (0.76) at +1.45 eV. Within 1.5 eV of the Fermi level it is lowest (0.26) at −0.10 eV."]}, "run_times": {"this_property": ["Our DFT code, r²SCAN single point with density of states (10 atoms, 9×9×9 k-mesh, 16×16×16 k-mesh for the density of states): 65 s on 16 vCPUs (AMD EPYC)."]}}